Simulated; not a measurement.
{"film": "amorphous InGaZnO₄ of low density (4.75 g/cm³)", "defect": "one added H", "method": "Plane-wave PAW DFT in VASP 6.6.1, with the potentials In_d, Ga_d_GW, Zn, O and H, at 450 eV, in a periodic amorphous cell of about 72 metal atoms, made self-consistent at the one k-point (¼, ¼, ¼). Each run begins with a rough one in PBEsol, which in a charged cell gives a BRMIX warning, as it starts from neutral atoms. Every run is a single point at a structure that r²SCAN relaxed in our DFT code, in a cell that a learned potential had quenched. A defect's structure is a minimum from a search about one site. It needn't be the lowest there, nor its charge the stable one. The cell has one defect for about 100 O, and a uniform background cancels any charge. Its O are matched to the perfect film's by the least movement, which also names any vacant site, and a distance from the defect is from the nearest of that site and its H. The O K edge is the absorption of X-rays by one O's 1s electron, in the dipole approximation, as the mean of three polarisations. The cell is made self-consistent, without spin, with a whole 1s electron or half of one taken from that O and from the cell, in the meta-GGA r²SCAN or LAK. With that density held, the empty levels are found at four special k-points. A line's energy is its level, plus the cost in total energy of the whole hole in the same functional, plus one constant for each method, which puts crystalline ZnO's highest peak at 537.6 eV, the median of seven published spectra, which span 1.1 eV. Lines are Gaussians, 1 eV wide at half height, and there are no vibrations or excitations of a second electron. Everything is for 528 to 548 eV. The edge is where the cross-section first reaches 0.25 Mb, the mean energy is weighted by it, and a peak is a maximum that stands out by 3% of the highest. An initial-state shift is the depth of r²SCAN's 1s level with no hole, less the mean in the perfect cell. For that, the levels of the half of the atoms that lie furthest from the defect are aligned with the perfect cell's. The O is the hydroxyl's, or at a vacancy the one within 4 Å whose level the vacancy changes most, up or down. It's compared with the O at the same site of the perfect film. A film's spectrum would be the mean over all its O. The initial-state shifts aren't corrected for the charged defect's periodic images or background. In, Ga and Zn count as bonded to O within 2.65, 2.35 and 2.5 Å, and to H within 2.45, 2.2 and 2.25, and H to O within 1.3.", "film's_making": "The film is modelled by 8 cubic, periodic and stoichiometric cells of 168 atoms, with no surface and no hydrogen of their own. A learned potential cooled each from a melt, at 10 K/ps from 1,900 to 700 K, in a swollen box that it then released, which left it less dense, with wider voids. r²SCAN relaxed the cells to zero pressure, though a cube keeps a shear stress of about 1 GPa, and aged them: it put a vacancy (neutral, and +2) or a proton at each O, or a hydride beside each metal atom, relaxed, undid that and relaxed again, and kept any form that was over 0.04 eV lower with no O–O or metal–metal bond. A wider search can still find lower ones. A sputtered or ALD film isn't made so, and its structure may differ.", "known_errors": "At three sites in r²SCAN with a whole hole, a 3×3×3 mesh in place of the four k-points changed the cross-section by 1% on average, and moved the edge and peaks by at most 0.1 eV, though a faint peak can come or go. No larger cell was tried, and no second code has repeated a spectrum.", "lab_check": "Six measured peaks of crystalline β-Ga₂O₃, In₂O₃ and Mg(OH)₂ were compared with our nearest ones. On the scale that we had fixed beforehand, from the highest peaks of ZnO and MgO, r²SCAN's with a whole hole were 1.0 eV off on average, or 30% of the peaks' spacing, which misses our bar of 15%. That matched different peaks of MgO, so after seeing the spectra we set the scale here on ZnO alone. On it the miss is 0.5 eV (15%) with a whole hole in either functional, which is no fresh test. Half a hole does as well on the oxides, but gives no separate first peak in the hydroxide. The heights weren't checked, and we found no measured spectrum of a film like these or of a defect.", "series": "O K edges: added H atoms in amorphous InGaZnO₄ of low density (4.75 g/cm³)", "cell": {"name": "cell 3, site 92", "atoms_with_no_defect": "In24 Ga24 Zn24 O96", "side_Å": 13.65, "film's_density_g/cm³": 4.75}, "charge": "+1", "hydrogen_is": "a hydroxyl", "atoms_within_4_Å_of_the_defect_or_described_below,_by_their_numbers_in_this_cell,_xyz_in_Å": "H 168: 0.00 0.00 0.00; O 125: 0.21 -0.95 0.02; In 5: -1.68 -1.81 -0.72; O 122: -2.06 0.11 -1.62; In 23: 1.03 -1.39 1.98; O 84: 1.65 1.95 -0.77; Ga 32: 2.76 0.50 -0.38; O 92: 2.56 -0.14 1.36; O 117: -2.88 -1.11 0.89; O 158: -0.46 -0.62 3.19; Zn 70: 0.87 1.86 -2.66; O 124: -0.75 -2.04 -2.66; In 22: 1.48 -1.49 -2.84; O 167: 2.94 -0.23 -2.03; Zn 58: -2.30 -0.79 2.66; Zn 63: -1.37 -0.29 -3.33; O 118: 0.52 0.20 -3.72; O 77: -1.04 -3.80 -0.15", "O": "atom 125", "is": "a hydroxyl's O", "neighbours_(and_how_many_O_each_metal_has)": "In at 2.18 Å (5 O), In at 2.20 Å (6 O); H at 0.970 Å", "from_the_defect_Å": 0.97, "in_the_perfect_film": "In at 2.12 Å (5 O), In at 2.19 Å (5 O), In at 2.38 Å (5 O)", "moved_from_there_Å": 0.72, "initial-state_shift_in_r²SCAN_eV": 0.8, "of_which_the_change_from_the_perfect_film_eV": 0.97, "absorption_in_the_perfect_film": {"cross-section_in_Mb_at_every_0.5_eV_from_528_eV": {"r²SCAN, whole hole": "0.00 0.00 0.00 0.01 0.07 0.17 0.34 0.58 0.87 1.13 1.06 0.85 0.75 0.65 0.54 0.50 0.55 0.61 0.64 0.63 0.62 0.59 0.54 0.53 0.49 0.42 0.35 0.28 0.26 0.27 0.27 0.27 0.26 0.28 0.31 0.31 0.30 0.33 0.37 0.38 0.40", "r²SCAN, half a hole": "0.00 0.00 0.00 0.02 0.09 0.22 0.36 0.53 0.83 1.15 1.22 1.12 0.96 0.82 0.69 0.66 0.71 0.76 0.77 0.78 0.79 0.74 0.72 0.71 0.65 0.55 0.42 0.34 0.32 0.32 0.32 0.31 0.32 0.34 0.34 0.32 0.33 0.37 0.38 0.39 0.39", "LAK, whole hole": "0.00 0.00 0.00 0.02 0.09 0.19 0.36 0.61 0.90 1.10 1.02 0.85 0.76 0.66 0.55 0.51 0.55 0.58 0.58 0.58 0.58 0.54 0.50 0.49 0.47 0.42 0.35 0.28 0.26 0.26 0.26 0.25 0.25 0.28 0.30 0.30 0.31 0.34 0.37 0.39 0.39"}, "peaks_in_eV_(and_Mb)": {"r²SCAN, whole hole": "532.6 (1.15), 537.1 (0.64)", "r²SCAN, half a hole": "532.9 (1.23), 537.8 (0.79)", "LAK, whole hole": "532.6 (1.11), 537.8 (0.58)"}, "edge_eV": {"r²SCAN, whole hole": 530.76, "r²SCAN, half a hole": 530.61, "LAK, whole hole": 530.7}, "mean_energy_eV": {"r²SCAN, whole hole": 537.61, "r²SCAN, half a hole": 537.62, "LAK, whole hole": 537.55}}, "absorption_with_the_defect": {"cross-section_in_Mb_at_every_0.5_eV_from_528_eV": {"r²SCAN, whole hole": "0.00 0.00 0.00 0.00 0.00 0.00 0.00 0.00 0.03 0.10 0.21 0.40 0.71 1.22 1.71 1.70 1.13 0.68 0.51 0.51 0.59 0.68 0.79 0.90 0.91 0.70 0.53 0.47 0.42 0.39 0.33 0.28 0.28 0.32 0.37 0.42 0.42 0.38 0.39 0.48 0.51", "r²SCAN, half a hole": "0.00 0.00 0.00 0.00 0.00 0.00 0.00 0.01 0.03 0.09 0.18 0.28 0.45 0.72 0.88 1.01 1.14 1.11 0.91 0.78 0.78 0.82 0.89 1.07 1.16 1.03 0.86 0.71 0.64 0.53 0.40 0.34 0.37 0.41 0.45 0.45 0.42 0.41 0.47 0.53 0.53", "LAK, whole hole": "0.00 0.00 0.00 0.00 0.00 0.00 0.00 0.01 0.05 0.14 0.25 0.49 0.92 1.40 1.64 1.39 0.89 0.60 0.51 0.53 0.63 0.70 0.75 0.84 0.83 0.65 0.50 0.45 0.43 0.42 0.36 0.30 0.30 0.33 0.36 0.40 0.39 0.36 0.39 0.48 0.51"}, "peaks_in_eV_(and_Mb)": {"r²SCAN, whole hole": "535.2 (1.80), 539.8 (0.93), 545.7 (0.43)", "r²SCAN, half a hole": "536.2 (1.16), 539.9 (1.17), 545.2 (0.45)", "LAK, whole hole": "535.0 (1.64), 539.7 (0.86)"}, "edge_eV": {"r²SCAN, whole hole": 533.12, "r²SCAN, half a hole": 533.37, "LAK, whole hole": 532.99}, "mean_energy_eV": {"r²SCAN, whole hole": 538.97, "r²SCAN, half a hole": 539.67, "LAK, whole hole": 538.91}}, "change_from_the_perfect_film_eV": {"edge": {"r²SCAN, whole hole": 2.36, "r²SCAN, half a hole": 2.77, "LAK, whole hole": 2.29}, "mean energy": {"r²SCAN, whole hole": 1.36, "r²SCAN, half a hole": 2.06, "LAK, whole hole": 1.36}}, "run_times": ["r²SCAN ground state, with core levels and field gradients, in VASP, 2 runs (168 to 169 atoms): 831 to 928 s each on 16 vCPUs (AMD EPYC, Intel Xeon).", "r²SCAN single point with a core hole, and its absorption at that density, in VASP, 2 runs (168 to 169 atoms): 3,340 to 3,398 s each on 16 vCPUs (AMD EPYC).", "r²SCAN single point with half a core hole, and its absorption at that density, in VASP, 2 runs (168 to 169 atoms): 2,855 to 4,623 s each on 16 vCPUs (AMD EPYC, Intel Xeon).", "LAK single point with a core hole, and its absorption at that density, in VASP, 2 runs (168 to 169 atoms): 3,302 to 3,850 s each on 16 vCPUs (AMD EPYC, Intel Xeon).", "LAK ground state, with core levels and field gradients, in VASP, 2 runs (168 to 169 atoms): 839 to 1,194 s each on 16 vCPUs (AMD EPYC, Intel Xeon)."]}